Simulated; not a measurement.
{"formula": "La3Ga4Cl", "space_group": "I4/mcm", "property": "optical response and colour of a metal", "method": {"name": "r²SCAN", "program": "dft", "known_error": "In our tests on 21 metals, its reflectance near 633 nm missed the measured one by 4 percentage points in the median, but by 19 to 28 in copper, TiN and AuAl₂, and in an earlier test by 38 in VN."}, "notes": ["The spectrum is that of independent particles, without local fields or spin–orbit coupling. The free electrons' damping isn't calculated, but taken as 0.1 eV. The transitions between bands are smeared by 0.1 eV, and their lifetimes, which would smooth peaks and dips, are left out.", "A reflectance is a flat surface's at normal incidence, and the colour is that of its mirror reflection in daylight. They and ε are means over polarisations. The film is free-standing and has that mean ε, and the sunlight is AM1.5G. The sphere is far smaller than the wavelength, and a value for a range is a mean over photon energy.", "r²SCAN misplaces the f levels of La, so the transitions from or to them are unreliable.", "The lowest plasmon is taken as the first energy at which ε₁ rises through zero with an ε₂ under 2, or under 5 if that zero is sharp. The strongest peak of energy loss can lie far higher. Over 8 eV ε₁ often grazes zero, so the plasmon can be many eV wide, and another zero could have counted. Its energy hasn't been tested against measurement."], "structure": {"cell": {"a": 8.197, "c": 11.419}, "sites": [["La", "4a", 0, 0, 0.25], ["La", "8h", 0.1606, 0.6606, 0], ["Ga", "16l", 0.1427, 0.6427, 0.2998], ["Cl", "4c", 0, 0, 0]], "relaxed_in": "r²SCAN", "starting_structure": "a measured one from the Crystallography Open Database"}, "values": {"unscreened_plasma_energy_of_free_electrons_eV": 2.6, "least_unscreened_plasma_energy_over_polarisations_eV": 2.47, "polarisation_of_plasmon_and_onset": "along c", "lowest_plasmon_eV": 8.46, "interband_onset_eV": null, "reflectance_percent": {"450 nm": 51, "550 nm": 51, "633 nm": 51, "650 nm": 51}, "permittivity_at_633_nm": {"ε1": 4.1, "ε2": 20}, "interband_ε2": {"0.5 eV": 34, "0.75 eV": 24, "1 eV": 21, "1.25 eV": 24, "1.5 eV": 22, "2 eV": 20, "3 eV": 13, "5 eV": 8.4}, "colour_CIELAB": {"L*": 77, "a*": 0, "b*": 0, "C*": 0}, "sunlight_absorbed_by_an_opaque_piece_percent": 48, "daylight_through_a_10_nm_film_percent": 23, "width_of_hyperbolic_range_eV": 0.0, "absorption_of_a_small_sphere_in_water_um2_per_um3": {"400 to 700 nm": 15, "700 to 1350 nm": 4.8}, "mean_interband_ε2_from_800_to_2500_nm": 25}, "ground_state": {"method": "r²SCAN", "program": "dft", "energy_above_hull_meV_per_atom": 0, "magnetic_order": "none"}, "notes_on_the_results": {"notes": ["The free electrons' plasma energy is 2.60 eV (2.5 across c and 2.8 along c). The plasmon is given for light polarised along c, where the crystal conducts best. That polarisation's ε₁ first rises through zero at 0.66 eV, but with an ε₂ of 19 that is too damped to count as a plasmon. The lowest zero that is sharp, or has little loss, is the plasmon at 8.46 eV.", "For light polarised along c, the ε₂ of the transitions between bands is already over 1 at 0.3 eV, the lowest energy that is looked at, so no onset is given. A clear window, in which it stays under 1 just above the plasmon, is looked for only where the plasmon lies under 5 eV.", "The absorption of a small sphere of it in water has no strong, clear peak between 0.5 and 5 eV, but rises to 61 μm² per μm³ by 5 eV. The sphere's plasmon needs ε₁ near −3.5 and a small ε₂.", "From 3.88 eV to 4.30 eV, ε₁ is negative for one polarisation and positive for another, and that is the widest of several such stretches. But to count as hyperbolic it has to be larger in size than ε₂ in both, and no such range is 0.05 eV wide. Within that stretch it comes nearest at 4.08 eV, where ε is −0.70 + 9.4i across c and 0.93 + 8.4i along c."]}, "run_times": {"this_property": ["r²SCAN single point with independent-particle optics (16 atoms, 192 k-points, 179 empty bands): 88 min on 4 vCPUs (AMD EPYC)."]}}